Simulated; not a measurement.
{"fragment": "RuH", "formula": "RuH", "face": "RuAl(110)", "about": "Part of a network of reactions for the thermal atomic layer deposition of RuAl on itself. The slab was cut from the crystal at rev-vdW-DF2's lattice (a = 2.993 Å), and is 6.3 Å thick, with its lowest 50% of atoms held and Al and Ru outermost. In rev-vdW-DF2 its surface energy is 42% above that of the lowest face that was tried, (100), at chemical potentials midway between those of the film's equilibria with its two neighbouring solids. In rev-vdW-DF2's tests of this slab with Cl, CO and an adatom, a finer k-mesh than the energies' moved an energy of adsorption by up to 0.007 eV (0.4%), a wider cell (where the site was the same) by 0.01 eV (0.6%), and more held layers by 0.05 eV (2.7%), where the percentages are of those energies' mean size. The clean slab has no moment in rev-vdW-DF2, but r²SCAN+rVV10 has a magnetic state that is 1 meV an atom lower, which isn't used.", "method": "Plane-wave PAW DFT. rev-vdW-DF2 made the structures and vibrations, from starts that learned potentials proposed, and r²SCAN+rVV10, optB88-vdW and RPBE are single points on those structures. optB88-vdW is close kin to rev-vdW-DF2, so their agreement shows little, and RPBE has no dispersion, so it binds large fragments too weakly. A star marks what is adsorbed. Each fragment is alone in its cell on a clean face, where a film that grows is crowded and rough. Energies are electronic, with no zero-point energy unless they say so. The slab is Al32Ru32, with its lowest 32 atoms held, in a cell of 1.01 nm² by 22.5 Å, with a dipole correction. Its k-mesh is 2×2 shifted for structures and 3×3 for energies, which are extrapolated from a Gaussian smearing of 0.2 eV. Each energy had a search for lower electronic states. rev-vdW-DF2's also tested for a magnet, and the other methods have spin only where it found one. Free molecules and solids were relaxed in rev-vdW-DF2 too, in cells and meshes of their own, and each method has one cutoff for them and the slab. Atoms count as bonded within 1.22 times the sum of their covalent radii plus 0.1 Å, and hollows of different stacking aren't told apart. Wavenumbers are with the slab held still, so by the reduced mass the stretch of a bond to one of its atoms is too low, by up to about half where that atom is much the lighter.", "search": "The learned potential PET-MAD relaxed 32 starts, which were made by docking it at random sites. It then tried 16 changes to the lowest. Another learned potential relaxed 48 more starts. DFT relaxed 4 of the proposed structures.", "known_errors": ["Against 9 binding energies of H, O and small molecules on Ru, Rh and Ir, derived from measurements, the mean absolute error was 0.33 eV (29% of the mean size) in rev-vdW-DF2, 0.49 (43%) in r²SCAN+rVV10, 0.33 (29%) in optB88-vdW and 0.29 (25%) in RPBE. In rev-vdW-DF2, all of them were too strong. RPBE's error is mostly that of NH₃ and two alkanes, which it binds too weakly or not at all. In rev-vdW-DF2, 7 differences between them of over 0.2 eV (0.61 on average) were 25% off, and 100% had the right sign. So rev-vdW-DF2 missed our pass mark (0.2 eV and 25%, with differences under 50% off and 85% right in sign). Trends between faces are barely tested. No measured case had a halogen, a precursor or a large ligand, or was on Mo or a compound.", "In all 26 whole reactions that were checked against tabulated enthalpies (of metal halides, carbonyls and RuO₄), all four methods put the way from the gaseous precursor to the film too far uphill, by a mean 1.6 to 1.9 eV a molecule (47% to 57% of the mean size). Their spread doesn't show this error, and how it's shared among the steps is unknown.", "A random 75 early fragments were searched again, about three times as hard and from another seed. In rev-vdW-DF2 that found a state over 0.1 eV lower (3% of a mean formation energy) in 6 of them, by at most 0.8 eV. The larger ones among them had had about 50 to 65 starts on PET-MAD, where later ones have 112."], "first_starts_that_became_something_else_on_PET-MAD": {"Ru* + H*": 8}, "formation_energy_eV": {"reaction": "Ru(solid) + 0.5 H2(g) → RuH*", "rev-vdW-DF2": 1.26, "r²SCAN+rVV10": 1.18, "optB88-vdW": 1.21, "RPBE": 1.19, "range": "0.08 eV, 7% of their mean size (0.08 eV without RPBE)", "signs": "agree"}, "in_rev-vdW-DF2": {"bonded": "Ru to 2 Al and 2 Ru", "bonds_to_the_slab_Å": {"Ru1–Ru(s)": [2.34, 2.34], "Ru1–Al(s)": [2.5, 2.98]}, "own_bonds_Å": {"Ru1–H2": 1.64}, "bader_charge_e": -0.57, "bader_charges_e": {"Ru1": -0.31, "H2": -0.26}, "work_function_eV": {"clean": 4.91, "with_it": 4.73}, "d_band_centre_of_the_bonded_atoms_when_clean_eV": -0.83, "largest_move_of_a_slab_atom_Å": 0.19, "wavenumbers_cm-1": "97 125 205 349 415 1795", "poses_and_their_eV_above_it_on_the_structures_mesh": [["Ru to 2 Al and 2 Ru", 0.0], ["Ru to 1 Al and 2 Ru; H to 1 Ru", 0.03]], "structure_Å": "Ru1 0.00 0.00 1.69; H2 -1.27 0.90 2.21; Al(s) 2.03 -1.43 0.05; Al(s) -1.58 1.12 0.10; Ru(s) 1.17 1.08 -0.03; Ru(s) -0.63 -1.47 -0.03"}, "run_times": ["a search for a fragment's poses with the learned potential PET-MAD (66 atoms): 82 s on 16 vCPUs (AMD EPYC).", "relaxations with a learned potential, and not DFT (66 atoms): 5 s on one shared H100.", "rev-vdW-DF2 relaxation of a slab, 5 runs (64 to 66 atoms): 22 to 247 s each on 16 vCPUs (AMD EPYC, Intel Xeon).", "rev-vdW-DF2 single point on a slab, with a search for lower electronic states, 4 runs (64 to 66 atoms): 40 to 566 s each on 16 vCPUs (AMD EPYC, Intel Xeon).", "r²SCAN+rVV10 single point on a slab, with a search for lower electronic states, 2 runs (64 to 66 atoms): 60 to 176 s each on 16 vCPUs (AMD EPYC, Intel Xeon).", "optB88-vdW single point on a slab, with a search for lower electronic states, 2 runs (64 to 66 atoms): 61 to 86 s each on 16 vCPUs (Intel Xeon).", "RPBE single point on a slab, with a search for lower electronic states, 2 runs (64 to 66 atoms): 22 s each on 16 vCPUs (AMD EPYC, Intel Xeon).", "rev-vdW-DF2 force constants of an adsorbate by finite differences in the DFT code (66 atoms): 184 s on 16 vCPUs (Intel Xeon)."]}